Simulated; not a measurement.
{"formula": "Li6BrCl5", "space_group": "C2/m", "property": "refractive index and optical absorption", "method": {"name": "r²SCAN by independent particles, moved to HSE06's gap, without excitons, local fields, phonons or spin–orbit coupling", "program": "dft", "known_error": "In our tests on 54 crystals with direct gaps over 1.2 eV, it missed the refractive index measured below the gap by 3% on average, while Abbe numbers were about a quarter too high, and absorption near the edge was often only half the measured."}, "notes": ["The onsets rest on HSE06's gap, which is too narrow in such halides, and leave out excitons, which lower a real edge and so take back part of that error. In our tests on five, that gap lay from 1.5 eV under the measured edge of absorption to 0.3 above it.", "The remaining notes are on the crystal's structure and ground state.", "The gap of a halide in r²SCAN is typically 25 to 35% too narrow, by our tests."], "values": {"refractive_index_at_long_wavelengths": 1.73, "electronic_permittivity": 3.0, "refractive_index_at_589_nm": 1.75, "birefringence_at_long_wavelengths": 0.0, "birefringence_at_589_nm": 0.0, "abbe_number": 49, "onset_of_direct_absorption_at_1_per_μm_eV": 7.32, "onset_above_band_gap_eV": 0.13, "onset_of_direct_absorption_at_10_per_μm_eV": 7.82, "direct_absorption_at_589_nm_per_μm": 0, "efficiency_of_an_ideal_solar_cell_0.5_μm_thick_by_direct_absorption_percent": 0.0}, "structure": {"cell": {"a": 6.344, "b": 10.992, "c": 6.34, "beta": 109.46}, "sites": [["Li", "4i", 0.2597, 0, 0.7447], ["Li", "8j", 0.2431, 0.3277, 0.7467], ["Br", "2a", 0, 0, 0], ["Cl", "2d", 0, 0.5, 0.5], ["Cl", "4g", 0, 0.3336, 0], ["Cl", "4h", 0, 0.168, 0.5]], "relaxed_in": "r²SCAN", "starting_structure": "a calculated one from the Alexandria database"}, "ground_state": {"method": "r²SCAN", "program": "dft", "energy_above_hull_meV_per_atom": 7, "magnetic_order": "none"}, "notes_on_the_results": {"notes": ["Every transition is moved up by 0.45 eV, which makes the least direct gap 7.25 eV, as in HSE06. The band gap in HSE06 is 7.19 eV, and without phonons nothing is absorbed between the two.", "The transition across r²SCAN's least direct gap, at Γ, is allowed: its Kane energy 2|p|²/m is 1.96 eV, as a mean over polarisations. Another strong transition lies only 0.05 eV higher, and isn't counted.", "The polarisations' onsets lie close together: their spread, from where one reaches 1 per μm to where all do, is 0.05 eV.", "Up to 14 eV, the mean ε₂, smoothed by 0.1 eV, has peaks of 7.0 at 10.0 eV and 6.7 at 11.1 eV."]}, "run_times": {"this_property": ["HSE06 single point with band energies (12 atoms, 3×3×3 k-mesh, bands at 7 k-points): 11 s on 16 vCPUs (Intel Xeon).", "r²SCAN single point with independent-particle optics (12 atoms, 100 k-points, 79 bands, k·p interpolation between the k-points): 2.1 min on 4 vCPUs (Intel Xeon).", "r²SCAN single point with independent-particle optics (12 atoms, 100 k-points, 1 k-point for the optics, 31 empty bands): 16 s on 4 vCPUs (Intel Xeon).", "Together these used 12 vCPU-minutes."]}}